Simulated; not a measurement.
{"title": "In dissolved in C49 TiSi₂", "series": ["Guests in C49 TiSi₂, between the sites", "Guests in C49 TiSi₂, on the Si site", "Guests in C49 TiSi₂, on the Ti site", "In in silicides, between the sites", "In in silicides, on a metal's site", "In in silicides, on a non-metal's site"], "method": "Plane-wave PAW DFT in our DFT code, in a neutral periodic cell of the ideal crystal, of fixed size, at 0 K, with no zero-point energy or spin–orbit coupling. The learned potential PET-OMat-S 1.0 proposed starting structures, and gives none of the values. r²SCAN relaxed them with quicker settings: a 2×2×2 k-mesh, a smearing of 0.2 eV, coarser grids, larger cores for a host's late metals, and plane waves that fade out around 390 eV. r²SCAN's energies are single points at those structures, on a 5×5×5 mesh (interpolated from a coarser one) with that cutoff at 390 eV and a search for lower electronic and magnetic states, and are extrapolated from a smearing of 0.1 eV to none. PBEsol, RPBE and optB86b-vdW gave single points on the coarse mesh, with spin only where r²SCAN has moments and with those structures stretched to each one's own lattice, and take r²SCAN's correction for the mesh.", "definitions": "A solution energy is that of putting one guest atom in the crystal, and is positive where that costs energy. The guest comes from body-centred tetragonal In. A removed host atom goes to a reservoir at either of two limits. Each is where the host meets that pure element (hexagonal close-packed Ti; diamond-cubic Si) or, if that comes first, where the other element's vacancies cost nothing. Each method has its own limits, which are named as in r²SCAN. These are outer bounds, which ignore antisites, the host's other compounds and any that the guest would form. A relaxation volume is by how much the defect would swell the crystal at a fixed shape (which the bulk modulus also assumes), from the cell's pressure. The strain energy is roughly what that swelling would take off the solution energy, and hasn't been taken off. A route's highest saddle includes the making of any vacancy, and so is its activation energy in equilibrium, along its easiest direction. Routes and sites that aren't listed aren't compared, and may be lower.", "known_errors": "These solution energies haven't been checked against measurements. Interstitials' barriers in compounds haven't been checked against measurements. In compounds, activation energies were on average 51% off the measured ones, and 9 of 10 were too high. That misses our mark for the values. In tests, a final mesh 1.6 times as dense moved 9 solution energies by 0.03 eV on average (0.9% of their size, and 0.06 eV at most). Cells of twice the size moved 15 solution energies by 0.05 eV on average (1.4% of their size, and 0.19 eV at most). VASP in our DFT code's place moved 9 solution energies by 0.01 eV on average (0.3% of their size, and 0.03 eV at most).", "doubts": ["Some of these results are doubtful; see the notes after them."], "host": {"name": "C49 TiSi₂", "structure": "ZrSi₂ type (C49)", "space_group": "Cmcm (63)", "r²SCAN lattice constants, Å": [3.527, 13.514, 3.565], "r²SCAN bulk modulus, GPa": 139, "supercell": "120 sites, at least 13.2 Å from their images", "formation energy, eV per atom": {"r²SCAN": -0.55, "PBEsol": -0.67, "RPBE": -0.52, "optB86b-vdW": -0.57}, "r²SCAN mean Bader charges, e": {"Ti": 1.25, "Si": -0.62}, "r²SCAN chemical potentials, in eV from the pure elements'": {"Ti-rich (where Si vacancies cost nothing)": {"Ti": -0.25, "Si": -0.71}, "Si-rich": {"Ti": -1.66, "Si": 0.0}}}, "sites": {"on the Ti site": {"solution energy, eV": {"against pure Ti": {"r²SCAN": 5.92, "PBEsol": 5.74, "RPBE": 5.53, "optB86b-vdW": 5.64}, "Ti-rich (where Si vacancies cost nothing)": {"r²SCAN": 5.67, "PBEsol": 5.74, "RPBE": 5.33, "optB86b-vdW": 5.64}, "Si-rich": {"r²SCAN": 4.26, "PBEsol": 3.72, "RPBE": 3.96, "optB86b-vdW": 3.95}}, "agreement": "r²SCAN, PBEsol, RPBE and optB86b-vdW put its value against pure Ti from 5.53 to 5.92 eV, a spread of 7% of r²SCAN's value.", "in r²SCAN": {"guest's nearest atoms' distances, Å": {"Si": [2.68, 2.68, 2.69, 2.69, 2.76, 2.77, 2.78, 2.79, 2.87, 2.87], "Ti": [3.29, 3.3]}, "guest's Bader charge, e": 0.74, "guest's Bader volume, Å³": 14.6, "guest's moment, μB": 0.0, "relaxation volume, Å³": 13.7, "those distances in the perfect crystal, Å": {"Si": [2.58, 2.58, 2.58, 2.58, 2.66, 2.66, 2.66, 2.66, 2.81, 2.81], "Ti": [3.31, 3.31]}, "guest's distance from the site, Å": 0.02, "largest move of a host atom, Å": 0.12, "strain energy of the fixed cell, eV": 0.05, "atoms around the guest (x y z from it, Å)": "Si 1.86 0.65 1.82; Si -1.86 0.64 1.82; Si 1.85 0.64 -1.84; Si -1.85 0.64 -1.84; Si 0.00 -2.07 1.83; Si 0.00 -2.06 -1.86; Si 1.84 -2.09 -0.01; Si -1.84 -2.09 -0.01; Si -1.82 2.22 -0.01; Si 1.81 2.23 -0.01; Ti 0.00 2.77 1.77; Ti 0.00 2.77 -1.80"}}, "on the Si site": {"solution energy, eV": {"against pure Si": {"r²SCAN": 1.22, "PBEsol": 1.44, "RPBE": 1.39, "optB86b-vdW": 1.31}, "Ti-rich (where Si vacancies cost nothing)": {"r²SCAN": 0.51, "PBEsol": 0.43, "RPBE": 0.7, "optB86b-vdW": 0.47}, "Si-rich": {"r²SCAN": 1.22, "PBEsol": 1.44, "RPBE": 1.39, "optB86b-vdW": 1.31}}, "agreement": "r²SCAN, PBEsol, RPBE and optB86b-vdW put its value against pure Si from 1.22 to 1.44 eV, a spread of 18% of r²SCAN's value.", "in r²SCAN": {"guest's nearest atoms' distances, Å": {"Si": [2.61, 2.61, 2.61, 2.61, 3.11, 3.11, 3.15, 3.15], "Ti": [2.76, 2.76, 2.76, 2.76]}, "guest's Bader charge, e": -0.05, "guest's Bader volume, Å³": 17.1, "guest's moment, μB": 0.0, "relaxation volume, Å³": 10.1, "those distances in the perfect crystal, Å": {"Si": [2.51, 2.51, 2.51, 2.51, 3.13, 3.13, 3.15, 3.15], "Ti": [2.66, 2.66, 2.66, 2.66]}, "guest's distance from the site, Å": 0.01, "largest move of a host atom, Å": 0.1, "strain energy of the fixed cell, eV": 0.03, "atoms around the guest (x y z from it, Å)": "Si 1.84 0.02 1.86; Si 1.84 0.02 -1.86; Si -1.84 0.02 -1.86; Si -1.84 0.02 1.86; Ti 1.83 2.06 0.00; Ti -1.83 2.06 0.00; Ti 0.00 -2.04 -1.86; Ti 0.00 -2.04 1.86; Si -1.74 -2.57 0.00; Si 1.74 -2.57 0.00; Si 0.00 2.60 1.77; Si 0.00 2.60 -1.77", "each Wyckoff site's energy over the lowest, with the quicker settings, eV": [["4c", 0.27], ["4c", 0.0]]}}, "added, as an interstitial": {"solution energy, eV": {"r²SCAN": 5.78, "PBEsol": 5.84, "RPBE": 5.65, "optB86b-vdW": 5.73}, "agreement": "r²SCAN, PBEsol, RPBE and optB86b-vdW put it from 5.65 to 5.84 eV, a spread of 3% of r²SCAN's value.", "in r²SCAN": {"form": "The guest is on a site of Si, 0.03 Å from its centre. An atom of Si (4.1 Å from the guest) lies off the sites, 2.21 Å from an atom of Si.", "guest's nearest atoms' distances, Å": {"Si": [2.55, 2.59, 2.61, 2.63, 3.08, 3.15, 3.15, 3.16], "Ti": [2.75, 2.75, 2.79, 2.8]}, "guest's moment, μB": 0.0, "relaxation volume, Å³": 30.3, "atoms around the guest (x y z from it, Å)": "Si -1.97 0.19 -1.60; Si 1.81 0.01 1.85; Si 1.87 0.05 -1.82; Si -1.86 0.02 1.86; Ti -0.04 -2.04 1.84; Ti 1.82 2.06 -0.01; Ti -0.08 -2.01 -1.92; Ti -1.86 2.09 0.03; Si 1.70 -2.57 -0.02; Si -0.01 2.60 1.77; Si -1.77 -2.60 -0.03; Si -0.02 2.61 -1.78", "strain energy of the fixed cell, eV": 0.24}}}, "compared": {"Ti-rich (where Si vacancies cost nothing)": {"lowest of these sites": {"r²SCAN": "Si site", "PBEsol": "Si site", "RPBE": "Si site", "optB86b-vdW": "Si site"}, "each route's highest saddle over the guest on its lowest site, or in a pair with a vacancy where that lies lower, eV": {"as an interstitial": {"r²SCAN": 7.35, "PBEsol": 7.56, "RPBE": 6.95, "optB86b-vdW": 7.42}, "by Si vacancies": {"r²SCAN": 0.81, "PBEsol": 0.73, "RPBE": 0.73, "optB86b-vdW": 0.71}}, "such a pair's depth under the lowest site, with its vacancy paid for and with no clusters, eV": {"on Si sites": {"r²SCAN": 0.09, "PBEsol": 0.08, "RPBE": 0.16, "optB86b-vdW": 0.18}}, "lowest of these routes": {"r²SCAN": "by Si vacancies", "PBEsol": "by Si vacancies", "RPBE": "by Si vacancies", "optB86b-vdW": "by Si vacancies"}}, "Si-rich": {"lowest of these sites": {"r²SCAN": "Si site", "PBEsol": "Si site", "RPBE": "Si site", "optB86b-vdW": "Si site"}, "each route's highest saddle over the guest on its lowest site, eV": {"as an interstitial": {"r²SCAN": 6.56, "PBEsol": 6.47, "RPBE": 6.1, "optB86b-vdW": 6.39}, "by Si vacancies": {"r²SCAN": 1.43, "PBEsol": 1.66, "RPBE": 1.26, "optB86b-vdW": 1.38}}, "lowest of these routes": {"r²SCAN": "by Si vacancies", "PBEsol": "by Si vacancies", "RPBE": "by Si vacancies", "optB86b-vdW": "by Si vacancies"}}}, "notes_on_the_results": {"doubts": ["With the quicker settings r²SCAN also found a structure 0.11 eV under the lowest interstitial, in which the defect has come apart or disordered the host. It isn't counted.", "The route as an interstitial has doubts, which its own record lists."]}, "run_times": ["r²SCAN relaxation of the perfect supercell, in our DFT code (120 atoms): 64 s on 16 vCPUs (AMD EPYC).", "r²SCAN single points at the full cutoff, on the fine mesh with a search for lower electronic states, and on the coarse mesh, in our DFT code, 8 runs (120 to 121 atoms): 26 to 37 s each on one H100.", "single points in PBEsol, RPBE, optB86b-vdW, in our DFT code, 4 runs (120 to 121 atoms): 11 to 34 s each on one H100.", "relaxations of a reference crystal or molecule in each functional, in our DFT code, 8 runs (2 to 8 atoms): 5 to 69 s each on 8 vCPUs (AMD EPYC).", "a search for single sites' forms with the learned potential PET-OMat-S 1.0, which only proposes structures, 2 runs (120 atoms): 78 to 112 s each on 4 vCPUs (AMD EPYC).", "r²SCAN relaxations of one site, in our DFT code, 2 runs (120 atoms): 93 to 186 s each on 8 vCPUs (AMD EPYC 9755).", "a search for forms and paths with the learned potential PET-OMat-S 1.0, which only proposes structures, 2 runs (121 atoms): 1,273 to 1,304 s each on 8 vCPUs (AMD EPYC, Intel Xeon).", "a stretch of the search for the lowest path, which is many r²SCAN relaxations and elastic bands, in our DFT code (121 atoms): 413 s on one H100."]}